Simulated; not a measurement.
{"formula": "(NH4)2ReBr6", "space_group": "Fm-3m", "property": "electric field gradients and quadrupole couplings", "method": {"name": "r²SCAN+rVV10", "program": "dft", "known_error": "In our tests on 74 crystals, none a known magnet or with a U, 83 quadrupole couplings lay typically 10% from the measured ones, but small ones can be far off, and in four salts with nearly degenerate d orbitals Fe's Mössbauer splittings were mostly 1.6 to 3 times too large."}, "notes": ["The gradients are for atoms at rest. Vzz is the tensor's principal value of largest size. A coupling is the size of eQVzz/h, for the isotope's tabulated quadrupole moment Q (Stone, IAEA, INDC(NDS)-0833, 2021).", "Spin–orbit coupling is left out, which can move the gradients at and beside Re. In our tests it moved some heavy elements' by next to nothing, and Bi's in Bi₂Se₃ by over half.", "The gradients are those of the magnetic state, whose order, uneven filling of the orbitals or slight distortion can give a site a gradient or an asymmetry that the structure's symmetry forbids. Where it makes a site's atoms differ, the largest is given. An NQR line leaves out the hyperfine field of that order, which would split it.", "Our tests had no ²H, and no ¹⁴N in a molecule. Where water or a CH₃, NH₃ or NH₄ group turns, a measured coupling is an average, and can be far smaller.", "The remaining notes are on the crystal's structure and ground state.", "Without a U, the gap in r²SCAN+rVV10 of a compound with moments on an open d shell can be several times too narrow.", "The magnetic orders were compared without spin–orbit coupling, which is strong on Re, and can change which is lowest.", "r²SCAN+rVV10 can choose the wrong magnetic order, or give one to a crystal that really has none."], "caution": "The crystal's structure or ground state is in some doubt; see the notes after the results.", "values": {"sites": {"N": {"Vzz_1e21_V_per_m2": 0.0}, "H": {"Vzz_1e21_V_per_m2": 3.1, "asymmetry": 0.0, "isotope": "2H", "quadrupole_coupling_size_MHz": 0.214, "highest_NQR_line_MHz": 0.161}, "Re": {"Vzz_1e21_V_per_m2": null}, "Br": {"Vzz_1e21_V_per_m2": 31.1, "asymmetry": 0.0, "Vzz_axis": "along ⟨100⟩ (towards a neighbouring Re)", "isotope": "79Br", "quadrupole_coupling_size_MHz": 232, "highest_NQR_line_MHz": 116}}}, "structure": {"cell": {"a": 10.329}, "sites": [["N", "8c", 0.25, 0.25, 0.25], ["H", "32f", 0.3074, 0.3074, 0.3074], ["Re", "4a", 0, 0, 0], ["Br", "24e", 0.2434, 0, 0]], "relaxed_in": "r²SCAN+rVV10", "starting_structure": "a measured one from the Crystallography Open Database"}, "ground_state": {"method": "r²SCAN+rVV10", "program": "dft", "energy_above_hull_meV_per_atom": 0, "magnetic_order": "antiferromagnetic"}, "notes_on_the_results": {"notes": ["In 10²¹ V/m², Vzz comes out as −0.3 (asymmetry 0.00) at Re. That isn't given as a value, since this run lacks the harder PAW data that we use for that element.", "Among the atoms of Br, Vzz lies along 3 different directions.", "By Löwdin's projections, Br's p orbital along the axis of Vzz holds 1.62 electrons, and the two across it 1.91 each on average. These counts move charge from anions to cations, so they compare only between sites with like neighbours, and to about 0.03 electron. In our tests such counts followed large changes of a gradient, but not always those of about 10%.", "The remaining notes are on the crystal's structure and ground state.", "In its magnetic order, a distortion strains the crystal by up to 0.2%, which is averaged out in the structure that is given."]}, "run_times": {"this_property": ["r²SCAN+rVV10 single point with electric field gradients (34 atoms, 108 k-points, spin-polarised): 28 s on 16 vCPUs (AMD EPYC).", "r²SCAN+rVV10 single point (34 atoms, 108 k-points, spin-polarised): 29 s on 16 vCPUs (AMD EPYC).", "Together these used 15 vCPU-minutes."]}}